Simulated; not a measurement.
{"material": "amorphous SiO₂/largely crystalline HfO₂ with an oxide layer of 75% Tc and 25% Na", "family": "dipole layers between amorphous silica and largely crystalline hafnia", "design": {"dopant": "Na", "codopant": "Tc", "share": 75}, "added_cations_1e14_per_cm2": {"Na": 1.81, "Tc": 5.44}, "method": "Learned potentials made this structure. NEP89 quenched the two films, and PET-MAD relaxed them, and then, with every mass set to 25 u, melted the middle of the stack at 5000 K, held it at 3200 K for 4.5 ps, cooled it to 1400 K in 9 ps and then to 100 K, and relaxed it. r²SCAN at 500 eV (PAW, Γ point, dipole correction) then relaxed it for up to 12 steps, towards 0.12 eV/Å. Atoms tagged 0 stayed where the potentials put them, and those tagged 2 moved as one body. The undoped stacks' and crystalline oxides' values were calculated beforehand in the DFT code, with the same PAW files. A threshold shift is the vacuum step of a blank, which is the same stack with a layer of HfO₂, less this stack's. In trials with Tc alone, no chain of bonds joined the silica to the hafnia in 8 of 11 cells. The shift of such a cell is that of two separate faces with the oxide between them, and not of a bonded gate stack.", "check_against_measurements": "This method missed its check: for six elements, differences between mean shifts were 0.32 V off, where 0.25 was allowed and predicting no change gives 0.44. That supports a large change's direction, and not its size. The other quantities are unchecked. No measured shift was compared for Na. No measured shift was compared for Tc.", "limits": "There is no silicon channel, gate metal or fixed charge, and the layer was put at the interface by hand. The potentials have no explicit long-range electrostatics. PET-MAD's energies favour large dipoles more than r²SCAN's do, so it probably exaggerates differences between layers. The slab's free faces can set its gap. The melt's height is fixed by an assumed volume for each oxide, which the added thickness mostly repeats.", "note": "This is one small glass. Its step scatters from glass to glass by 0.6 to 1.2 V, depending on the layer, so only the mean of many is a prediction. A state's shares are as the DFT code divides it among the atoms, and another division would give other shares.", "zero_of_the_shifts": "The blank only adds HfO₂ to HfO₂, which should shift nothing, yet its vacuum step lies 0.26 ± 0.05 V from that of the stack with no layer, for an unknown cause. So the zero of these shifts is unsure by about that much, and those from the blank were mostly more negative than the measured ones.", "r2SCAN": {"vacuum_step_hafnia_less_silica_eV": -1.533, "slab_gap_eV": 1.714, "highest_filled_state_shares": {"O": 0.98, "Si": 0.0, "Hf": 0.0, "Tc": 0.02, "Na": 0.01}, "lowest_empty_state_shares": {"O": 0.48, "Si": 0.0, "Hf": 0.03, "Tc": 0.5, "Na": 0.0}, "threshold_shift_V": 0.244, "largest_force_left_eV_per_angstrom": 0.112, "dopants": {"Na": {"effective_coordination_number": 4.43, "oxygen_bond_angstrom": 2.359, "share_of_its_oxygens_on_Si": 0.1, "share_of_its_oxygens_on_Hf": 0.3}, "Tc": {"effective_coordination_number": 3.98, "oxygen_bond_angstrom": 1.724, "share_of_its_oxygens_on_Si": 0.0, "share_of_its_oxygens_on_Hf": 0.42}}, "Si_O_Si_bridges": 48, "oxygens_on_one_Si": 0, "O_O_bonds": 0}, "structure_from_the_learned_potentials": {"cell_angstrom": [10.5, 10.5, 31.0], "elements": "O O O Si O Si Si Si Si O O O Si O O Si O O Si O Si O O Si O Si O Si O Si O O O O O Si O O Si O Si O O O O O O Si O O O O O O O Si O Si Si Si Si O Si O O O O O Si O O O O Hf O Hf Hf O O O O O O O O O Hf Hf O O O Hf O Hf O O O O Hf O Hf O O O Hf O Hf Hf O O O O Hf Hf Hf O Hf Hf O Hf O O O Hf Hf Hf O O O Hf O Hf O O O O O O O O Hf O O O O O O O O Tc Tc O Na O O O O O O Tc Na O O Tc O Tc Tc O O O O O O O", "tags": "101001111001011111000011000010001111110101010010000100011110101101010100221221221222211121211122222122112111212212211112111122121221112121111222111111111111111111111111111111", "positions_angstrom": [[2.891, 5.288, 9.999], [8.64, 5.703, 7.391], [2.188, 9.789, 9.022], [5.654, 4.928, 6.581], [6.681, 10.021, 8.691], [5.959, 0.936, 8.956], [0.603, 4.189, 11.676], [2.551, 6.328, 11.215], [1.628, 4.818, 9.066], [6.353, 4.644, 8.028], [8.553, 8.902, 7.273], [1.046, 2.726, 12.129], [1.719, 0.686, 8.372], [8.241, 0.968, 11.847], [7.924, 6.205, 11.72], [9.236, 10.298, 11.28], [4.616, 0.658, 9.83], [0.263, 0.232, 11.63], [2.967, 1.622, 5.803], [2.766, 3.223, 5.492], [8.082, 9.222, 8.77], [2.188, 3.916, 7.861], [7.877, 7.83, 9.594], [1.376, 1.373, 11.29], [8.873, 7.211, 5.244], [7.969, 4.474, 8.238], [9.904, 9.843, 5.232], [2.728, 4.519, 6.446], [9.618, 4.441, 12.207], [0.227, 0.651, 5.773], [0.451, 7.987, 6.614], [4.494, 1.259, 5.31], [7.228, 3.505, 11.92], [9.108, 10.147, 9.647], [8.356, 4.506, 9.784], [2.784, 8.323, 9.231], [1.374, 1.598, 9.665], [6.238, 8.048, 11.649], [8.563, 2.838, 5.85], [2.89, 1.129, 11.754], [8.208, 5.837, 5.82], [6.871, 1.926, 9.86], [2.876, 1.287, 7.397], [5.59, 1.418, 12.118], [8.455, 3.114, 7.464], [5.592, 3.574, 5.716], [1.523, 5.477, 12.186], [9.53, 8.482, 6.06], [0.432, 0.506, 7.389], [6.58, 5.996, 5.773], [1.726, 0.815, 5.111], [1.899, 7.617, 10.438], [4.114, 5.325, 6.707], [0.811, 6.047, 8.4], [7.326, 1.817, 5.435], [7.742, 7.723, 11.216], [4.28, 9.577, 12.03], [4.356, 0.582, 11.451], [4.682, 8.168, 11.377], [1.43, 6.865, 7.148], [6.996, 1.952, 11.486], [1.761, 5.754, 5.997], [8.236, 4.663, 11.391], [0.573, 4.151, 10.061], [8.563, 4.352, 5.164], [3.855, 6.888, 11.993], [5.712, 1.647, 7.548], [4.311, 8.239, 9.781], [5.797, 2.002, 5.978], [8.754, 8.835, 11.847], [2.737, 7.598, 7.778], [9.898, 2.016, 5.469], [8.116, 3.068, 24.076], [9.59, 10.067, 25.46], [8.86, 6.575, 20.324], [9.592, 3.067, 25.46], [1.752, 8.316, 24.357], [6.625, 10.078, 20.168], [0.386, 4.815, 25.828], [2.866, 6.566, 24.073], [1.435, 4.795, 22.228], [5.587, 6.568, 23.879], [8.445, 1.318, 25.889], [3.193, 4.817, 25.887], [8.114, 6.57, 24.076], [4.223, 1.29, 21.966], [2.755, 1.392, 20.506], [2.662, 8.341, 20.611], [0.385, 8.317, 25.831], [3.435, 1.257, 18.583], [5.586, 10.067, 23.879], [5.324, 9.987, 21.824], [4.13, 4.908, 21.998], [0.027, 6.622, 21.798], [0.339, 3.066, 23.872], [5.634, 1.316, 25.836], [2.868, 3.067, 24.072], [8.445, 8.319, 25.889], [4.34, 3.066, 25.463], [1.468, 1.292, 22.241], [7.003, 1.318, 24.364], [3.192, 1.318, 25.886], [8.208, 9.34, 15.659], [7.392, 3.589, 16.906], [7.004, 4.818, 24.362], [6.136, 2.066, 19.813], [5.392, 6.487, 21.75], [7.945, 1.236, 20.513], [0.336, 10.066, 23.873], [1.476, 10.078, 20.256], [0.337, 6.567, 23.874], [8.446, 4.82, 25.888], [7.979, 8.454, 20.369], [7.001, 8.318, 24.366], [1.755, 4.815, 24.357], [9.438, 1.312, 21.991], [2.626, 4.796, 20.526], [0.092, 10.1, 21.764], [6.636, 4.799, 22.126], [4.336, 10.066, 25.463], [9.448, 8.359, 21.878], [6.998, 4.797, 19.369], [9.526, 4.807, 21.632], [5.2, 0.559, 18.7], [1.754, 1.317, 24.356], [9.59, 6.567, 25.46], [9.186, 10.133, 20.163], [5.634, 4.816, 25.833], [9.531, 4.851, 18.418], [4.337, 6.566, 25.463], [5.589, 3.066, 23.878], [5.343, 3.084, 21.699], [8.91, 3.035, 20.268], [4.056, 9.968, 20.207], [3.192, 8.317, 25.885], [4.169, 8.245, 22.018], [0.385, 1.318, 25.828], [6.768, 8.314, 22.164], [1.44, 8.37, 22.258], [6.77, 1.337, 22.212], [0.063, 3.008, 21.804], [2.864, 10.067, 24.073], [8.114, 10.068, 24.076], [5.633, 8.317, 25.838], [1.344, 2.987, 20.297], [0.198, 8.677, 13.934], [5.998, 1.142, 16.856], [3.961, 6.517, 20.121], [0.487, 9.498, 16.618], [7.589, 1.929, 16.802], [1.902, 3.696, 17.001], [2.333, 7.759, 15.362], [0.182, 0.329, 18.281], [6.152, 7.34, 19.854], [6.979, 6.975, 16.153], [5.453, 9.006, 17.929], [4.883, 6.276, 17.413], [9.679, 6.998, 16.06], [1.391, 6.652, 20.354], [8.615, 4.812, 19.814], [0.599, 6.283, 14.362], [2.355, 4.689, 18.408], [8.438, 1.31, 18.21], [4.76, 7.486, 18.523], [8.318, 8.284, 18.3], [8.322, 7.909, 16.544], [1.324, 9.13, 15.146], [3.842, 3.177, 20.345], [8.412, 1.62, 15.38], [1.068, 4.627, 15.846], [3.286, 3.098, 16.264], [3.105, 8.099, 18.494], [2.22, 10.473, 14.631], [0.886, 2.402, 17.464]]}, "structure_after_r2SCAN": {"cell_angstrom": [10.5, 10.5, 31.0], "elements": "O O O Si O Si Si Si Si O O O Si O O Si O O Si O Si O O Si O Si O Si O Si O O O O O Si O O Si O Si O O O O O O Si O O O O O O O Si O Si Si Si Si O Si O O O O O Si O O O O Hf O Hf Hf O O O O O O O O O Hf Hf O O O Hf O Hf O O O O Hf O Hf O O O Hf O Hf Hf O O O O Hf Hf Hf O Hf Hf O Hf O O O Hf Hf Hf O O O Hf O Hf O O O O O O O O Hf O O O O O O O O Tc Tc O Na O O O O O O Tc Na O O Tc O Tc Tc O O O O O O O", "tags": "101001111001011111000011000010001111110101010010000100011110101101010100221221221222211121211122222122112111212212211112111122121221112121111222111111111111111111111111111111", "positions_angstrom": [[2.932, 5.303, 9.963], [8.64, 5.703, 7.391], [2.19, 9.792, 9.022], [5.654, 4.928, 6.581], [6.681, 10.021, 8.691], [5.96, 0.938, 8.957], [0.612, 4.219, 11.679], [2.608, 6.33, 11.19], [1.648, 4.829, 9.062], [6.353, 4.644, 8.028], [8.553, 8.902, 7.273], [0.966, 2.728, 12.134], [1.719, 0.686, 8.372], [8.242, 0.909, 11.84], [7.785, 6.195, 11.699], [9.263, 10.263, 11.274], [4.613, 0.674, 9.831], [0.281, 0.225, 11.624], [2.967, 1.622, 5.803], [2.766, 3.223, 5.492], [8.082, 9.222, 8.77], [2.188, 3.916, 7.861], [7.879, 7.828, 9.59], [1.364, 1.394, 11.284], [8.873, 7.211, 5.244], [7.969, 4.474, 8.238], [9.904, 9.843, 5.232], [2.728, 4.519, 6.446], [9.637, 4.571, 12.172], [0.227, 0.651, 5.773], [0.451, 7.987, 6.614], [4.494, 1.259, 5.31], [7.299, 3.462, 11.939], [9.122, 10.127, 9.645], [8.359, 4.504, 9.784], [2.799, 8.331, 9.221], [1.367, 1.605, 9.66], [6.264, 8.198, 11.628], [8.563, 2.838, 5.85], [2.89, 1.213, 11.754], [8.208, 5.837, 5.82], [6.882, 1.918, 9.862], [2.876, 1.287, 7.397], [5.607, 1.404, 12.117], [8.455, 3.114, 7.464], [5.592, 3.574, 5.716], [1.61, 5.457, 12.174], [9.53, 8.482, 6.06], [0.432, 0.506, 7.389], [6.58, 5.996, 5.773], [1.726, 0.815, 5.111], [1.932, 7.615, 10.432], [4.114, 5.325, 6.707], [0.811, 6.047, 8.4], [7.326, 1.817, 5.435], [7.74, 7.729, 11.21], [4.206, 9.599, 11.996], [4.341, 0.615, 11.45], [4.7, 8.215, 11.351], [1.43, 6.865, 7.148], [7.021, 1.923, 11.483], [1.761, 5.754, 5.997], [8.226, 4.678, 11.388], [0.609, 4.163, 10.068], [8.563, 4.352, 5.164], [3.916, 6.9, 11.96], [5.712, 1.647, 7.548], [4.334, 8.258, 9.754], [5.797, 2.002, 5.978], [8.822, 8.783, 11.848], [2.737, 7.598, 7.778], [9.898, 2.016, 5.469], [8.149, 2.795, 23.817], [9.623, 9.794, 25.202], [8.936, 6.307, 20.044], [9.625, 2.794, 25.202], [1.786, 8.044, 24.099], [6.711, 9.82, 19.897], [0.419, 4.542, 25.57], [2.899, 6.294, 23.814], [1.485, 4.52, 21.969], [5.62, 6.296, 23.62], [8.478, 1.046, 25.63], [3.226, 4.544, 25.628], [8.147, 6.298, 23.818], [4.279, 0.976, 21.672], [2.804, 1.138, 20.246], [2.738, 8.065, 20.357], [0.418, 8.045, 25.572], [3.514, 0.967, 18.355], [5.619, 9.795, 23.621], [5.391, 9.697, 21.556], [4.188, 4.65, 21.749], [0.094, 6.358, 21.535], [0.372, 2.794, 23.614], [5.667, 1.044, 25.577], [2.901, 2.795, 23.814], [8.478, 8.047, 25.631], [4.373, 2.793, 25.204], [1.516, 1.034, 21.982], [7.036, 1.046, 24.106], [3.225, 1.045, 25.627], [8.556, 9.138, 15.45], [7.433, 3.335, 16.624], [7.038, 4.546, 24.104], [6.199, 1.795, 19.553], [5.458, 6.221, 21.493], [8.01, 0.974, 20.256], [0.37, 9.793, 23.615], [1.565, 9.812, 20.009], [0.37, 6.295, 23.615], [8.479, 4.547, 25.63], [8.062, 8.202, 20.086], [7.034, 8.046, 24.107], [1.788, 4.543, 24.099], [9.492, 1.052, 21.734], [2.705, 4.544, 20.275], [0.156, 9.839, 21.497], [6.697, 4.522, 21.854], [4.37, 9.794, 25.205], [9.51, 8.096, 21.601], [7.091, 4.535, 19.077], [9.584, 4.543, 21.367], [5.278, 0.29, 18.421], [1.787, 1.045, 24.098], [9.623, 6.295, 25.202], [9.261, 9.885, 19.9], [5.667, 4.544, 25.574], [9.651, 4.584, 18.172], [4.37, 6.293, 25.204], [5.622, 2.794, 23.62], [5.403, 2.807, 21.44], [8.979, 2.774, 19.993], [4.176, 9.6, 19.897], [3.225, 8.044, 25.626], [4.218, 7.974, 21.793], [0.418, 1.046, 25.57], [6.828, 8.046, 21.899], [1.495, 8.097, 21.994], [6.825, 1.066, 21.952], [0.125, 2.746, 21.544], [2.898, 9.795, 23.815], [8.147, 9.796, 23.818], [5.666, 8.044, 25.579], [1.401, 2.717, 20.026], [1.223, 8.631, 13.702], [6.099, 0.858, 16.593], [4.046, 6.258, 19.878], [1.15, 9.433, 16.393], [7.67, 1.684, 16.515], [2.26, 3.458, 16.72], [3.194, 7.808, 15.39], [0.282, 0.179, 17.943], [6.244, 7.07, 19.576], [7.375, 6.696, 15.804], [5.554, 8.75, 17.61], [5.074, 6.045, 17.155], [10.107, 6.888, 15.924], [1.462, 6.378, 20.098], [8.699, 4.549, 19.542], [1.302, 6.344, 14.398], [2.55, 4.453, 18.164], [8.536, 1.093, 17.931], [4.864, 7.262, 18.251], [8.498, 8.035, 18.048], [8.648, 7.68, 16.293], [2.178, 9.144, 15.036], [3.9, 2.906, 20.115], [8.499, 1.392, 15.099], [1.581, 4.426, 15.495], [3.72, 2.856, 16.155], [3.181, 7.734, 18.215], [3.081, 10.536, 14.684], [1.17, 2.194, 17.07]]}, "run_times": ["melt and quench of 2 cells with the learned potential PET-MAD, 64 runs (174 atoms): 2,402 to 5,936 s each on 4 vCPUs (AMD EPYC, Intel Xeon).", "r²SCAN relaxation, 128 runs (174 atoms): 200 to 1,229 s each on 16 vCPUs (AMD EPYC, Intel Xeon).", "HSE06 single point, 3 runs (174 atoms): 1,116 to 1,695 s each on 16 vCPUs (Intel Xeon)."]}